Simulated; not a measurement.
{"material": "amorphous Si₀.₆Al₀.₄O₁.₈ on monolayer MoS₂", "family": "amorphous insulators on monolayer channels", "design": {"channel": "MoS2", "host": "Si", "guest": "Al", "share": 0.4, "nitrogen": 0}, "what": "one periodic stack of amorphous Si₀.₆Al₀.₄O₁.₈ and monolayer MoS₂, with two interfaces", "formula": "Al18Mo12H8O85S24Si27", "method": "A stack is periodic, with one perfect trigonal prismatic sheet of 12 formula units between the two faces of a film of the insulator. The film was melted and quenched alone by the learned potential PET-MAD, with every mass set to 25 u, and four hydrogens on each face, which extra anions balance (two H₂O in an oxide). Restraints kept it within 21 Å, the anions apart, and each hydrogen on an anion near its face. That potential, with D3's dispersion, laid the sheet on the film and set the stack's height. Then r²SCAN+rVV10 relaxed its atoms for up to about eight steps at Γ, and r²SCAN at one other k-point lined up the sheet and the film's middle by the potentials at their atoms. The insulator's edges are medians over 6 cells of the glass alone, which PET-MAD quenched and r²SCAN relaxed. They are from PBE0 with 1/ε∞ of exact exchange, in one snapshot of PET-MAD's zero-point and 300 K vibrations. The sheet is cut from the 2H crystal, as r²SCAN+rVV10 relaxes that. Its edges are the free sheet's in HSE06, each moved as spin–orbit coupling moves r²SCAN's. The code is our DFT code, but for the crystal, the spin–orbit shifts and the glass's ε∞, which are VASP's.", "check_against_measurements": {"summary": "This method failed its check, against 20 barriers for holes by photoemission on MoS₂ and WS₂ of one or more layers. A change of insulator was 1.31 eV off (root mean square), where 0.5 was allowed and predicting no change gives 1.28. The values were 1.0 eV off, and the worst, one each of TiO₂ and ZnO, 2.5 eV. Three changes of channel on silica were 0.95 eV off, against 0.57. Six conduction edges by internal photoemission were from 0.4 eV too low to 1.4 eV too high. These figures are from before hydrogen was tethered to the anions in the melt. The channel's gap, which the barrier for electrons subtracts, is unchecked, as are the density, the permittivity and the bonds.", "properties": {}}, "caveats": ["The barriers rest on the dipoles of the film's faces, which the potential and the assumed amount of hydrogen set, and the standard errors leave that out. The potential feels no long-range field, and nothing keeps a film unpolarised. So a stack's barriers are for the film's middle, between faces whose own can differ by 2 eV. An insulator that is grown on a sheet may meet it quite differently, and its screening of the sheet's gap isn't included.", "A stack has a gap if r²SCAN gives it over 0.3 eV at its one k-point. The others are averaged in, and the mean is unsound if they are the majority.", "By our own rule, a cell is partly crystallised if its cations' strongest Bragg peak is over half a perfect crystal's. Glassy ones have 0.15 to 0.4 of it, and some lie between.", "The hybrid's gaps of these glasses can miss those of real films by about 2 eV either way. Silica's is 9.9 eV against a measured 8.9 (Afanas'ev and Stesmans, 2000).", "The quick quench leaves defects in some films, such as molecules of water, or silicon with under four anions."], "against_photoemission": "This very pair wasn't compared. In the check's SiO₂ on monolayer MoS₂, the insulator's conduction edge over the channel's valence edge is 1.41 eV above one group's measured value. In the check's SiO₂ on multilayer MoS₂, the insulator's conduction edge over the channel's valence edge is 0.97 eV above one group's measured value. This design may miss by another amount.", "this_stack": {"electron_barrier_ev": 4.248, "hole_barrier_ev": 2.371, "r2scan_gap_at_one_k_point_ev": 2.118}, "mean_of_all_stacks": {"electron_barrier_ev": 2.499, "hole_barrier_ev": 4.121, "percent_with_a_gap": 100.0}, "partly_crystallised": false, "strongest_bragg_peak_of_the_cations": 0.253, "closest_pair_across_without_hydrogen": {"atoms": "S–O", "angstrom": 3.14}, "hydrogens_on_no_anion": 0, "oxygens_with_two_or_more_hydrogens": 2, "silicons_with_under_four_anions": 0, "quench_ps": 14.1, "structure_from_learned_potential": {"lattice_angstrom": [[11.0, 0.0, 0.0], [-5.5, 9.526, 0.0], [0.0, 0.0, 27.099]], "sites_fractional": [["Mo", 0.1727, 0.6697, 0.0638], ["S", 0.8397, 0.3367, 0.0071], ["S", 0.839, 0.3379, 0.1219], ["Mo", 0.3397, 0.0039, 0.0642], ["S", 0.0059, 0.6704, 0.0066], ["S", 0.0064, 0.6693, 0.1213], ["Mo", 0.1739, 0.1708, 0.0646], ["S", 0.8403, 0.8388, 0.0078], ["S", 0.8403, 0.8371, 0.1222], ["Mo", 0.3381, 0.502, 0.0641], ["S", 0.0063, 0.1716, 0.0085], ["S", 0.0077, 0.1715, 0.1223], ["Mo", 0.506, 0.837, 0.0641], ["S", 0.1721, 0.5027, 0.0068], ["S", 0.1735, 0.5049, 0.1217], ["Mo", 0.5057, 0.3369, 0.0641], ["S", 0.173, 0.0041, 0.0071], ["S", 0.1739, 0.0042, 0.1219], ["Mo", 0.6738, 0.67, 0.0645], ["S", 0.339, 0.3366, 0.0066], ["S", 0.34, 0.3373, 0.1217], ["Mo", 0.84, 0.0044, 0.0653], ["S", 0.5067, 0.67, 0.0072], ["S", 0.5058, 0.6686, 0.1209], ["Mo", 0.673, 0.171, 0.0645], ["S", 0.3398, 0.8372, 0.0066], ["S", 0.3384, 0.8368, 0.1211], ["Mo", 0.8393, 0.5033, 0.0641], ["S", 0.5065, 0.1703, 0.0069], ["S", 0.5058, 0.171, 0.1216], ["Mo", 0.007, 0.8371, 0.0646], ["S", 0.6729, 0.5039, 0.0066], ["S", 0.6727, 0.5029, 0.1216], ["Mo", 0.0063, 0.338, 0.065], ["S", 0.6741, 0.0046, 0.0073], ["S", 0.6724, 0.0043, 0.122], ["O", 0.5605, 0.4422, 0.7436], ["Al", 0.8733, 0.1906, 0.3085], ["Al", 0.9305, 0.1609, 0.5657], ["Si", 0.9358, 0.7234, 0.3529], ["O", 0.9791, 0.7485, 0.2329], ["Si", 0.5814, 0.7608, 0.4634], ["O", 0.7288, 0.1443, 0.8316], ["O", 0.9825, 0.6048, 0.5324], ["O", 0.4534, 0.3993, 0.4197], ["O", 0.4861, 0.0812, 0.5368], ["Si", 0.8396, 0.7523, 0.2565], ["O", 0.8954, 0.9713, 0.7079], ["O", 0.228, 0.6464, 0.8491], ["O", 0.6995, 0.1338, 0.4682], ["O", 0.1473, 0.3242, 0.392], ["O", 0.7019, 0.1558, 0.3087], ["O", 0.0647, 0.981, 0.8227], ["O", 0.1323, 0.2455, 0.796], ["Si", 0.4435, 0.436, 0.4764], ["O", 0.5594, 0.7563, 0.3106], ["O", 0.5499, 0.2787, 0.6081], ["O", 0.981, 0.8257, 0.5858], ["Si", 0.1356, 0.4319, 0.3527], ["O", 0.8902, 0.916, 0.2601], ["Si", 0.3314, 0.397, 0.2815], ["O", 0.8891, 0.1243, 0.6349], ["Al", 0.212, 0.1486, 0.8135], ["O", 0.7537, 0.3519, 0.5295], ["O", 0.9279, 0.165, 0.2469], ["Al", 0.0351, 0.0823, 0.2669], ["O", 0.6463, 0.8964, 0.6543], ["Si", 0.7128, 0.0474, 0.6298], ["Al", 0.1596, 0.682, 0.5205], ["O", 0.9948, 0.0677, 0.4215], ["O", 0.3912, 0.0103, 0.6281], ["O", 0.8201, 0.7881, 0.8916], ["Al", 0.741, 0.832, 0.6845], ["O", 0.9227, 0.4323, 0.8202], ["O", 0.1528, 0.4697, 0.7573], ["O", 0.6042, 0.9329, 0.7638], ["O", 0.2164, 0.2391, 0.2612], ["Si", 0.5185, 0.1611, 0.6483], ["O", 0.0026, 0.1244, 0.3282], ["O", 0.9928, 0.098, 0.8977], ["O", 0.2816, 0.3819, 0.4905], ["O", 0.75, 0.9505, 0.3699], ["Al", 0.8386, 0.2947, 0.4794], ["O", 0.949, 0.4264, 0.4414], ["O", 0.9375, 0.4144, 0.6009], ["Al", 0.9709, 0.6839, 0.7253], ["O", 0.9424, 0.6162, 0.3907], ["O", 0.1681, 0.5377, 0.6531], ["Al", 0.2074, 0.6075, 0.7103], ["O", 0.4716, 0.7803, 0.2219], ["Al", 0.9239, 0.9561, 0.8575], ["O", 0.3816, 0.2033, 0.7896], ["O", 0.6218, 0.7142, 0.7333], ["Al", 0.6468, 0.7231, 0.8645], ["O", 0.4845, 0.6815, 0.8903], ["O", 0.8989, 0.2487, 0.7576], ["O", 0.4402, 0.6779, 0.7987], ["O", 0.0865, 0.795, 0.3237], ["O", 0.274, 0.8253, 0.5544], ["Si", 0.0662, 0.2946, 0.7541], ["O", 0.7544, 0.8485, 0.4571], ["Si", 0.0515, 0.5789, 0.4187], ["O", 0.24, 0.1491, 0.3627], ["O", 0.4206, 0.508, 0.2404], ["Si", 0.1196, 0.839, 0.2664], ["Si", 0.8827, 0.7004, 0.623], ["Si", 0.8679, 0.4826, 0.5645], ["O", 0.5369, 0.8448, 0.501], ["O", 0.9902, 0.6965, 0.6641], ["O", 0.1815, 0.5422, 0.5499], ["Si", 0.5785, 0.8484, 0.3591], ["Al", 0.3053, 0.1473, 0.2954], ["Si", 0.5468, 0.1012, 0.332], ["O", 0.261, 0.8407, 0.2472], ["O", 0.9086, 0.8306, 0.3843], ["O", 0.532, 0.2023, 0.3722], ["Al", 0.547, 0.6795, 0.2542], ["O", 0.1588, 0.6912, 0.4576], ["Si", 0.804, 0.2846, 0.7956], ["Si", 0.6404, 0.9782, 0.8219], ["O", 0.4263, 0.339, 0.3117], ["Si", 0.3972, 0.7212, 0.8511], ["O", 0.2639, 0.4686, 0.3147], ["O", 0.737, 0.9074, 0.8407], ["Si", 0.997, 0.098, 0.6722], ["O", 0.793, 0.5475, 0.5973], ["O", 0.5024, 0.3589, 0.5109], ["O", 0.9942, 0.0523, 0.5495], ["O", 0.4247, 0.083, 0.2911], ["O", 0.3827, 0.7319, 0.7118], ["O", 0.638, 0.6051, 0.8219], ["Si", 0.1027, 0.4601, 0.6028], ["Si", 0.5188, 0.2783, 0.7542], ["Si", 0.5055, 0.7674, 0.7491], ["O", 0.0925, 0.0594, 0.6385], ["O", 0.2305, 0.0409, 0.5617], ["Si", 0.8484, 0.9227, 0.4091], ["Si", 0.6609, 0.5974, 0.7644], ["Al", 0.15, 0.3764, 0.5221], ["O", 0.1589, 0.5716, 0.3787], ["O", 0.9653, 0.271, 0.513], ["O", 0.9864, 0.359, 0.3259], ["Si", 0.101, 0.1646, 0.3785], ["O", 0.518, 0.7509, 0.408], ["O", 0.2495, 0.2038, 0.8799], ["Al", 0.4354, 0.2867, 0.3752], ["Al", 0.6053, 0.0193, 0.5137], ["O", 0.6696, 0.293, 0.7742], ["Al", 0.0967, 0.5532, 0.8048], ["O", 0.4821, 0.1954, 0.7025], ["O", 0.7268, 0.0644, 0.5687], ["O", 0.825, 0.6591, 0.754], ["O", 0.4885, 0.8964, 0.8504], ["O", 0.5332, 0.6059, 0.4838], ["O", 0.7662, 0.7213, 0.6495], ["O", 0.0906, 0.2448, 0.7009], ["O", 0.6933, 0.684, 0.2277], ["O", 0.1563, 0.0043, 0.2661], ["Si", 0.3389, 0.983, 0.5705], ["O", 0.8171, 0.6684, 0.3093], ["Al", 0.5667, 0.276, 0.5445], ["O", 0.1086, 0.3178, 0.5883], ["O", 0.5056, 0.945, 0.3528], ["Si", 0.0746, 0.9949, 0.5821], ["O", 0.1017, 0.6597, 0.7511], ["O", 0.6568, 0.1419, 0.6544], ["H", 0.8547, 0.1088, 0.2238], ["H", 0.3942, 0.7862, 0.2379], ["H", 0.4433, 0.7561, 0.1878], ["H", 0.3397, 0.9309, 0.2609], ["H", 0.9463, 0.1142, 0.9248], ["H", 0.1514, 0.1743, 0.8942], ["H", 0.8569, 0.735, 0.9073], ["H", 0.3137, 0.3001, 0.8885]]}, "structure_after_r2scan": {"lattice_angstrom": [[11.0, 0.0, 0.0], [-5.5, 9.526, 0.0], [0.0, 0.0, 27.099]], "sites_fractional": [["Mo", 0.2373, 0.7033, 0.0656], ["S", 0.905, 0.3708, 0.009], ["S", 0.9038, 0.3706, 0.1244], ["Mo", 0.4046, 0.0381, 0.066], ["S", 0.0704, 0.7042, 0.0086], ["S", 0.0721, 0.7033, 0.124], ["Mo", 0.2384, 0.204, 0.0668], ["S", 0.9059, 0.8712, 0.0096], ["S", 0.905, 0.8707, 0.1247], ["Mo", 0.4042, 0.537, 0.0661], ["S", 0.0723, 0.2052, 0.0098], ["S", 0.0716, 0.204, 0.1247], ["Mo", 0.5714, 0.8704, 0.0655], ["S", 0.2369, 0.536, 0.0084], ["S", 0.2385, 0.5382, 0.1241], ["Mo", 0.5714, 0.3711, 0.0663], ["S", 0.2373, 0.0374, 0.0089], ["S", 0.2389, 0.0376, 0.1246], ["Mo", 0.7385, 0.7042, 0.0668], ["S", 0.4042, 0.37, 0.0087], ["S", 0.4052, 0.3714, 0.1242], ["Mo", 0.9051, 0.0375, 0.0668], ["S", 0.5724, 0.7034, 0.0085], ["S", 0.5706, 0.7037, 0.1234], ["Mo", 0.7378, 0.2043, 0.0664], ["S", 0.4043, 0.8709, 0.008], ["S", 0.404, 0.8704, 0.1225], ["Mo", 0.9046, 0.5374, 0.0665], ["S", 0.5716, 0.2046, 0.0086], ["S", 0.571, 0.2043, 0.124], ["Mo", 0.0719, 0.8708, 0.067], ["S", 0.7384, 0.5382, 0.0088], ["S", 0.738, 0.5373, 0.1244], ["Mo", 0.0712, 0.371, 0.067], ["S", 0.7394, 0.0382, 0.0086], ["S", 0.7369, 0.0366, 0.1239], ["O", 0.5421, 0.4345, 0.7458], ["Al", 0.8516, 0.1797, 0.3054], ["Al", 0.9155, 0.1528, 0.5652], ["Si", 0.9235, 0.7162, 0.3522], ["O", 0.9594, 0.7344, 0.2316], ["Si", 0.5639, 0.7516, 0.4615], ["O", 0.7116, 0.136, 0.8323], ["O", 0.9729, 0.6001, 0.5318], ["O", 0.4354, 0.3861, 0.4184], ["O", 0.4729, 0.0751, 0.5363], ["Si", 0.8207, 0.7363, 0.2568], ["O", 0.8789, 0.9628, 0.7076], ["O", 0.2107, 0.6371, 0.8494], ["O", 0.6865, 0.1267, 0.4677], ["O", 0.1299, 0.3172, 0.3888], ["O", 0.6801, 0.1445, 0.3047], ["O", 0.0481, 0.9749, 0.8274], ["O", 0.1116, 0.2343, 0.7964], ["Si", 0.427, 0.4254, 0.475], ["O", 0.5385, 0.7343, 0.3112], ["O", 0.5389, 0.2725, 0.6072], ["O", 0.9681, 0.8183, 0.587], ["Si", 0.1125, 0.4216, 0.3495], ["O", 0.8679, 0.8996, 0.2602], ["Si", 0.3078, 0.3841, 0.2785], ["O", 0.8739, 0.1167, 0.6346], ["Al", 0.1939, 0.1407, 0.8149], ["O", 0.7421, 0.3461, 0.5284], ["O", 0.9057, 0.1503, 0.2443], ["Al", 0.012, 0.0672, 0.2653], ["O", 0.6314, 0.8886, 0.6537], ["Si", 0.6977, 0.0401, 0.6294], ["Al", 0.15, 0.6749, 0.5201], ["O", 0.9717, 0.0621, 0.4191], ["O", 0.3782, 0.0052, 0.6277], ["O", 0.8012, 0.7827, 0.8956], ["Al", 0.7245, 0.8229, 0.6841], ["O", 0.9047, 0.4229, 0.8204], ["O", 0.1346, 0.4598, 0.758], ["O", 0.5884, 0.9238, 0.7648], ["O", 0.1947, 0.225, 0.2583], ["Si", 0.5058, 0.156, 0.6479], ["O", 0.9821, 0.116, 0.3257], ["O", 0.9719, 0.0936, 0.9008], ["O", 0.2649, 0.3683, 0.4904], ["O", 0.7279, 0.9398, 0.3672], ["Al", 0.8264, 0.2874, 0.4784], ["O", 0.9362, 0.4188, 0.4402], ["O", 0.9239, 0.4091, 0.6003], ["Al", 0.9531, 0.6714, 0.7252], ["O", 0.9325, 0.6182, 0.3937], ["O", 0.152, 0.5269, 0.6538], ["Al", 0.1908, 0.5976, 0.711], ["O", 0.461, 0.774, 0.2247], ["Al", 0.9058, 0.9502, 0.8611], ["O", 0.362, 0.1928, 0.7896], ["O", 0.6067, 0.7066, 0.7339], ["Al", 0.6306, 0.7164, 0.8668], ["O", 0.4659, 0.6714, 0.8914], ["O", 0.88, 0.2391, 0.7576], ["O", 0.4243, 0.669, 0.7996], ["O", 0.0718, 0.7816, 0.3217], ["O", 0.263, 0.8189, 0.5544], ["Si", 0.0474, 0.2849, 0.7543], ["O", 0.7358, 0.833, 0.4529], ["Si", 0.0399, 0.5723, 0.4181], ["O", 0.2174, 0.1375, 0.3607], ["O", 0.3999, 0.495, 0.2376], ["Si", 0.101, 0.8262, 0.2643], ["Si", 0.8673, 0.6909, 0.623], ["Si", 0.856, 0.4775, 0.563], ["O", 0.5262, 0.8379, 0.5006], ["O", 0.9722, 0.6816, 0.6641], ["O", 0.1691, 0.5346, 0.5504], ["Si", 0.5566, 0.835, 0.357], ["Al", 0.284, 0.1356, 0.2925], ["Si", 0.5243, 0.088, 0.3278], ["O", 0.2418, 0.8297, 0.2431], ["O", 0.9001, 0.8329, 0.3792], ["O", 0.5067, 0.1862, 0.3688], ["Al", 0.529, 0.6635, 0.2539], ["O", 0.1525, 0.6793, 0.4572], ["Si", 0.7857, 0.2755, 0.7958], ["Si", 0.6235, 0.9696, 0.8229], ["O", 0.4022, 0.3281, 0.3101], ["Si", 0.3799, 0.7117, 0.8518], ["O", 0.2352, 0.455, 0.3092], ["O", 0.7204, 0.9003, 0.8428], ["Si", 0.9809, 0.0901, 0.6721], ["O", 0.7789, 0.5412, 0.5953], ["O", 0.4909, 0.3533, 0.5099], ["O", 0.9776, 0.0424, 0.5499], ["O", 0.404, 0.0727, 0.2867], ["O", 0.3661, 0.7224, 0.7128], ["O", 0.6261, 0.6028, 0.8231], ["Si", 0.0884, 0.452, 0.603], ["Si", 0.5008, 0.2699, 0.7547], ["Si", 0.4896, 0.7584, 0.7499], ["O", 0.0786, 0.0535, 0.6386], ["O", 0.2161, 0.0329, 0.5618], ["Si", 0.8296, 0.9139, 0.4054], ["Si", 0.6453, 0.5906, 0.7655], ["Al", 0.1367, 0.3689, 0.5223], ["O", 0.1394, 0.5634, 0.3751], ["O", 0.9519, 0.264, 0.5128], ["O", 0.9609, 0.3477, 0.3243], ["Si", 0.08, 0.1561, 0.376], ["O", 0.4955, 0.7448, 0.4074], ["O", 0.2326, 0.2048, 0.8808], ["Al", 0.412, 0.2728, 0.3733], ["Al", 0.5918, 0.0121, 0.513], ["O", 0.6506, 0.2833, 0.7749], ["Al", 0.079, 0.5441, 0.8052], ["O", 0.4681, 0.1917, 0.7019], ["O", 0.712, 0.0581, 0.5684], ["O", 0.8085, 0.6484, 0.7541], ["O", 0.4713, 0.887, 0.8511], ["O", 0.5122, 0.5955, 0.4816], ["O", 0.7514, 0.7111, 0.6505], ["O", 0.0732, 0.2365, 0.701], ["O", 0.6745, 0.665, 0.2279], ["O", 0.1342, 0.9902, 0.2645], ["Si", 0.3262, 0.9768, 0.5701], ["O", 0.802, 0.6533, 0.3095], ["Al", 0.5554, 0.2702, 0.5435], ["O", 0.093, 0.3091, 0.5882], ["O", 0.4827, 0.9297, 0.347], ["Si", 0.0603, 0.9871, 0.5824], ["O", 0.0851, 0.6505, 0.7515], ["O", 0.6427, 0.1348, 0.6548], ["H", 0.8328, 0.0982, 0.2206], ["H", 0.3828, 0.7761, 0.2417], ["H", 0.4415, 0.775, 0.1899], ["H", 0.3197, 0.9213, 0.2559], ["H", 0.9157, 0.1109, 0.9237], ["H", 0.1366, 0.1767, 0.8957], ["H", 0.8386, 0.7313, 0.9122], ["H", 0.2976, 0.3021, 0.888]]}, "definitions": "The barrier for holes is the channel's valence edge less the insulator's, and that for electrons is the insulator's conduction edge less the channel's. By our own rule, the glass's valence edge passes over one filled level for every 20 anions, which in oxides usually puts it 0.2 to 0.7 eV under the highest, and with nitrogen can put it further. Its conduction edge passes over up to as many empty levels that are spread over fewer than ten atoms.", "run_times": ["r²SCAN and HSE06 on the channel in our DFT code, 2 runs (3 to 12 atoms): 8 to 30 s each on 16 vCPUs (AMD EPYC, Intel Xeon).", "melt, quench and vibrations of the glass with PET-MAD, 6 runs (112 atoms): 2,626 to 3,510 s each on 4 vCPUs (AMD EPYC).", "r²SCAN relaxation of the glass in our DFT code, 6 runs (112 atoms): 91 to 248 s each on 16 vCPUs (AMD EPYC, Intel Xeon).", "levels of the glass in our DFT code, once with HSE06 and twice with dielectric-dependent PBE0, 6 runs (112 atoms): 170 to 353 s each on 16 vCPUs (AMD EPYC, Intel Xeon).", "melt and quench of the film with PET-MAD, 16 runs (138 atoms): 815 to 1,371 s each on 4 vCPUs (Intel Xeon).", "relaxation of the sheet on the film with PET-MAD and D3, 16 runs (174 atoms): 247 to 867 s each on 4 vCPUs (AMD EPYC, Intel Xeon).", "r²SCAN+rVV10 relaxation of the stack in our DFT code, 16 runs (174 atoms): 50 to 108 s each on 16 vCPUs (AMD EPYC, Intel Xeon)."]}